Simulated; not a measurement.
{"formula": "Na2Li2CoTeO6", "space_group": "C2", "property": "effective masses", "method": {"name": "r²SCAN+U without spin–orbit coupling or phonons, as the bare bands' conductivity masses, averaged over each edge's carriers at 300 K", "program": "The DFT code and BoltzTraP2 26.3.1"}, "notes": ["A carrier's mass is the harmonic mean over directions.", "The distance to the next band is the least at one k-point, among the states within 0.1 eV of the edge.", "The masses are averaged over magnetic domains.", "The moments are held in their order, which a real crystal may have lost at 300 K. Another order, even of nearly the same energy, can halve or double a heavy mass.", "Values are capped at 50 mₑ. A heavier mass is only rough, and the interpolation's noise can make it far too light.", "These masses can depend strongly on the U, and with the same U two codes differed by a quarter in one of our tests. Real carriers in such a crystal may hop as small polarons, which are left out.", "The remaining notes are on the crystal's structure and ground state.", "In our tests on oxides, the gap in r²SCAN with a U missed measured ones by 0.5 eV on average, and was about as often too wide as too narrow.", "r²SCAN+U can choose the wrong magnetic order, or give one to a crystal that really has none."], "caution": "Some of these results are doubtful; see the notes after them.", "structure": {"cell": {"a": 5.311, "b": 9.178, "c": 5.392, "beta": 107.07}, "sites": [["Na", "2a", 0, 0, 0], ["Na", "2a", 0, 0.3155, 0], ["Li", "2a", 0, 0.642, 0], ["Li", "2b", 0, 0.172, 0.5], ["Co", "2b", 0, 0.837, 0.5], ["Te", "2b", 0, 0.5046, 0.5], ["O", "4c", 0.2029, 0.6569, 0.7219], ["O", "4c", 0.2207, 0.3515, 0.7011], ["O", "4c", 0.2359, 0.5063, 0.2854]], "relaxed_in": "r²SCAN+U (U = 2.3 eV on Co)", "starting_structure": "a calculated one from the Open Quantum Materials Database"}, "values": {"electron_mass_mₑ": 0.57, "electron_masses_by_direction_mₑ": {"normal to the bc plane": 0.53, "along b": 0.54, "along c": 0.65}, "electron_density_of_states_mass_mₑ": 0.55, "effective_density_of_conduction_states_at_300_K_per_cm3": 1e+19, "distance_to_the_next_conduction_band_of_its_spin_eV": 0.99, "hole_mass_mₑ": 6.0, "hole_masses_by_direction_mₑ": {"along a": 3.8, "along b": 4.5, "normal to the ab plane": "over 50"}, "hole_density_of_states_mass_mₑ": 9.2, "effective_density_of_valence_states_at_300_K_per_cm3": 6.9e+20, "distance_to_the_next_valence_band_of_its_spin_eV": 0.05}, "ground_state": {"method": "r²SCAN+U", "program": "dft", "energy_above_hull_meV_per_atom": 1, "magnetic_order": "antiferromagnetic", "kind_of_order_is_decided_in_this_method": false}, "notes_on_the_results": {"notes": ["Holes: 3.76 mₑ along a, 4.52 along b and 65 normal to the ab plane, with a harmonic mean of 5.97. Their density-of-states mass, with all bands and valleys, is 9.15 mₑ. At the edge's own wavevector, the next band of its spin lies 0.19 eV lower. Among the states within 0.1 eV of the edge, that vertical distance falls to about 0.05 eV.", "The magnetic cell is twice as large as the crystal's primitive cell. That folds the bands, so the next band can be the same one, brought from another wavevector.", "The remaining notes are on the crystal's structure and ground state.", "The magnetic order is undecided, since the lowest states are too close to rank with confidence.", "The gap depends on the order: in r²SCAN+U and on the same k-points, another state, with a net moment of 3.0 μB per formula unit, has a gap that is 0.11 eV narrower."], "on_the_method": {"known_error": "We have no test on magnets or on bands as narrow as its holes', whose masses depend strongly on the functional and the U, and whose real carriers often hop as small polarons."}}, "run_times": {"this_property": ["r²SCAN+U single point with band energies, 5 runs (24 atoms, 144 k-points, spin-polarised): from 42 s (bands at 114 k-points) to 2.1 min (bands at 320 k-points) on 16 vCPUs, summing to 7.1 min.", "BoltzTraP2, band interpolation and Boltzmann transport (24 atoms, 10 bands, 645 irreducible k-points): 10 s on 4 vCPUs (AMD EPYC).", "Together these used 1.9 vCPU-hours."]}}